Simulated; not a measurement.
{"formula": "InS", "space_group": "R-3m", "property": "spin–orbit splittings at the band edges", "method": {"name": "r²SCAN with spin–orbit coupling", "program": "dft", "known_error": "In our tests on 11 semiconductors with no atom heavier than tellurium, r²SCAN's split-off energies were typically 5% under the measured ones (in Carrier and Wei, arXiv:cond-mat/0403409), while its gaps are usually too narrow, and its spin splittings have had only one test against measurement (Sakano et al., arXiv:1205.3005)."}, "notes": ["The bands, and so the gap, were made self-consistent with spin–orbit coupling, with no atom moved.", "The crystal has an inversion, which with time reversal keeps every level twofold, so no band's spins are split.", "Coordinates of k are in the reciprocal axes of the conventional cell."], "caution": "The crystal's structure or ground state is in some doubt; see the notes after the results.", "structure": {"cell": {"a": 3.853, "c": 22.187}, "sites": [["In", "3a", 0, 0, 0], ["In", "3b", 0, 0, 0.5], ["S", "6c", 0, 0, 0.2322]], "relaxed_in": "r²SCAN", "starting_structure": "a calculated one from the Alexandria database"}, "values": {"r²SCAN_gap_without_the_coupling_eV": 0.38, "r²SCAN_gap_with_the_coupling_eV": 0.37, "valence_top_at": "zone-boundary point k = (0, 0, 1.5)", "conduction_bottom_at": "zone-boundary point k = (0.5, 0, 0.5)", "valence_spin_splitting_meV": 0, "valence_spin_splitting_coefficient_α_eV_Å": 0, "conduction_spin_splitting_meV": 0, "conduction_spin_splitting_coefficient_α_eV_Å": 0}, "measured": ["Measured on InS (Pnnm): band gap 1.9 eV (single crystal, 300 K, optical measurements)."], "ground_state": {"method": "r²SCAN", "program": "dft", "energy_above_hull_meV_per_atom": 107, "magnetic_order": "none"}, "notes_on_the_results": {"notes": ["Without the coupling, neither edge is a threefold level that lies clear of the other bands, so no split-off energy is given.", "The remaining notes are on the crystal's structure and ground state.", "The crystal lies 107 meV per atom above another structure of this formula, one built by analogy with a form of InSe, in space group P6_3/mmc.", "Another structure of this formula, a measured one (COD 1540925) in space group Pnnm, lies 102 meV per atom below the crystal.", "In r²SCAN, a gap as narrow as this crystal's is often half the real one, or less."]}, "run_times": {"this_property": ["r²SCAN+SOC single point with band energies (4 atoms, 196 k-points, with a search for the band edges over many further k-points): 11 s on 16 vCPUs (Intel Xeon)."]}}